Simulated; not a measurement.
{"formula": "Y2RuPd", "space_group": "P4/mmm", "property": "Bader charges", "method": {"name": "r²SCAN, with Bader's analysis of the density", "program": "our DFT code", "known_error": "In our tests on over 100 crystals, our DFT code's and VASP's mean charges of an element differed by 0.01 e in the median, and by about 0.3 e at most, in perchlorates, where our DFT code's match a calculation with all the electrons."}, "notes": ["A Bader charge is not an oxidation state: in a salt it's usually smaller, and in an alloy it also counts how the atoms share the space.", "Our own script averages the atoms' charges, and gives any maximum of the density on a bond between two like atoms of a non-metal or metalloid to those atoms.", "Electrons between the atoms, as in an electride, count as an atom's unless the density has a maximum there."], "caution": "The crystal's structure or ground state is in some doubt; see the notes after the results.", "structure": {"cell": {"a": 3.442, "c": 6.897}, "sites": [["Y", "2g", 0, 0, 0.2394], ["Ru", "1c", 0.5, 0.5, 0], ["Pd", "1d", 0.5, 0.5, 0.5]], "relaxed_in": "r²SCAN", "starting_structure": "a calculated one from the Open Quantum Materials Database"}, "values": {"mean_charges_e": {"Y": 1.57, "Ru": -1.71, "Pd": -1.43}, "mean_basin_volumes_Å3": {"Y": 14.9, "Ru": 26.0, "Pd": 25.9}}, "ground_state": {"method": "r²SCAN", "program": "our DFT code", "energy_above_hull_meV_per_atom": 0, "magnetic_order": "none"}, "notes_on_the_results": {"notes": ["The remaining notes are on the crystal's structure and ground state.", "Learned potentials relaxed some other structures of this formula and put them higher, and DFT didn't calculate them, so one may still be lower."]}, "run_times": {"this_property": ["Our DFT code, r²SCAN single point with Bader charges (4 atoms, 2,560 k-points): 16 s on 4 vCPUs (AMD EPYC)."]}}